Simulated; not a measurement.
{"formula": "LaOsN3", "space_group": "P2_1/c", "property": "orbital make-up of the electronic states", "method": {"name": "r²SCAN, with Löwdin's projections of the states", "program": "our DFT code", "known_error": "In our tests on 61 crystals, our DFT code and VASP agreed within 0.05 eV on a centre and 1 point on a share nine times in ten, but another choice of orbitals often changes a share by 10 to 60% of itself, and typically moves a centre by 0.1 eV, or by 0.3 for an early metal's d and 0.7 for a metal's p."}, "notes": ["Our DFT code projects the states on free atoms' orbitals, made orthogonal by Löwdin's method, and our own script averages over energy, so counts and shares are approximate.", "A shell's centre is the mean energy of the middle 80% of its filled states, over all its element's atoms, and its marks are the means around their 10% and 90% points. Its count includes its share of the bonds, so a formally empty shell has one too.", "What a shell has below the lowest energy that is counted, as in the 2s bands of N, O and F, is left out, so its count can be short.", "Energies are from the valence-band top, and states are counted down to −12 eV. A shell may have gaps between its marks, so its centre is a mean and needn't be a level. Weight in a distant band can pull a mark far out, and the centre too.", "The shares of the highest filled and the lowest empty state are means over any states that are degenerate with them. Those within 0.3 eV can differ, since a flatter band nearby can outweigh that state.", "The rest of the states lies in shells that aren't named, such as most elements' outer s, or in no orbital, as between the atoms. Most metals' empty p shells aren't projected on, so their neighbours' counts and shares take in part of that weight.", "The d shell of La is wide enough to take in part of the neighbours' states, so its weight in the filled states can be too high.", "The f shell of La is empty in the free atom, so its count is mixed in from other states, and its weight in the filled states depends much on the projection.", "r²SCAN puts the empty f levels of La too low, so their share of the lowest empty states can be too high.", "These states are calculated without spin–orbit coupling, which would split Os 5d."], "caution": "The crystal's structure or ground state is in some doubt; see the notes after the results.", "structure": {"cell": {"a": 4.828, "b": 10.147, "c": 7.205, "beta": 108.72}, "sites": [["La", "4e", 0.2557, 0.1688, 0.0258], ["Os", "4e", 0.3038, 0.5713, 0.8454], ["N", "4e", 0.0211, 0.1508, 0.6633], ["N", "4e", 0.3013, 0.5859, 0.5964], ["N", "4e", 0.3954, 0.1133, 0.4042]], "relaxed_in": "r²SCAN", "starting_structure": "a calculated one from the Materials Project"}, "values": {"filled_shells": {"La 5d": {"electrons_per_atom": 1.3, "centre_eV": -4.4, "lower_mark_eV": -6.8, "upper_mark_eV": -1.8}, "La 4f": {"electrons_per_atom": 0.2, "centre_eV": -3.0, "lower_mark_eV": -5.8, "upper_mark_eV": -0.7}, "Os 5d": {"electrons_per_atom": 5.4, "centre_eV": -5.67, "lower_mark_eV": -7.3, "upper_mark_eV": -1.7}, "N 2p": {"electrons_per_atom": 3.9, "centre_eV": -4.41, "lower_mark_eV": -6.8, "upper_mark_eV": -2.1}}, "shares_within_0.3_eV_of_the_valence_band_top_percent": {"N 2p": 46, "Os 5d": 40, "La 5d": 7, "La 4f": 3, "the rest": 5}, "shares_within_0.3_eV_of_the_conduction_band_bottom_percent": {"Os 5d": 39, "N 2p": 37, "La 5d": 13, "La 4f": 5, "the rest": 6}, "shares_of_the_highest_filled_state_percent": {"N 2p": 45, "Os 5d": 42, "La 5d": 6, "La 4f": 2, "the rest": 4}, "shares_of_the_lowest_empty_state_percent": {"Os 5d": 44, "N 2p": 31, "La 5d": 17, "La 4f": 4, "the rest": 4}}, "ground_state": {"method": "r²SCAN", "program": "our DFT code", "energy_above_hull_meV_per_atom": 198, "magnetic_order": "none"}, "notes_on_the_results": {"notes": ["The remaining notes are on the crystal's structure and ground state.", "Another structure of this formula, one from the Materials Project in space group Imma, lies 19 meV per atom below the crystal.", "In r²SCAN, a gap as narrow as this crystal's is often half the real one, or less."]}, "run_times": {"this_property": ["Our DFT code, r²SCAN single point with density of states (20 atoms, 105 k-points, 576-point k-mesh for the density of states): 1.8 min on 16 vCPUs (Intel Xeon)."]}}